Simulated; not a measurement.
{"material": "amorphous SiO₂/largely crystalline HfO₂ with an oxide layer of 50% In and 50% Nb", "family": "dipole layers between amorphous silica and largely crystalline hafnia", "design": {"dopant": "Nb", "codopant": "In", "share": 50}, "added_cations_1e14_per_cm2": {"In": 3.63, "Nb": 3.63}, "method": "Learned potentials made this structure. NEP89 quenched the two films, and PET-MAD relaxed them, and then, with every mass set to 25 u, melted the middle of the stack at 5000 K, held it at 3200 K for 4.5 ps, cooled it to 1400 K in 9 ps and then to 100 K, and relaxed it. r²SCAN at 500 eV (PAW, Γ point, dipole correction) then relaxed it for up to 12 steps, towards 0.12 eV/Å. Atoms tagged 0 stayed where the potentials put them, and those tagged 2 moved as one body. The undoped stacks' and crystalline oxides' values were calculated beforehand in the DFT code, with the same PAW files. A threshold shift is the vacuum step of a blank, which is the same stack with a layer of HfO₂, less this stack's.", "check_against_measurements": "This method missed its check: for six elements, differences between mean shifts were 0.32 V off, where 0.25 was allowed and predicting no change gives 0.44. That supports a large change's direction, and not its size. The other quantities are unchecked. No measured shift was compared for In. No measured shift was compared for Nb.", "limits": "There is no silicon channel, gate metal or fixed charge, and the layer was put at the interface by hand. The potentials have no explicit long-range electrostatics. PET-MAD's energies favour large dipoles more than r²SCAN's do, so it probably exaggerates differences between layers. The slab's free faces can set its gap. The melt's height is fixed by an assumed volume for each oxide, which the added thickness mostly repeats.", "note": "This is one small glass. Its step scatters from glass to glass by 0.6 to 1.2 V, depending on the layer, so only the mean of many is a prediction. A state's shares are as the DFT code divides it among the atoms, and another division would give other shares.", "zero_of_the_shifts": "The blank only adds HfO₂ to HfO₂, which should shift nothing, yet its vacuum step lies 0.26 ± 0.05 V from that of the stack with no layer, for an unknown cause. So the zero of these shifts is unsure by about that much, and those from the blank were mostly more negative than the measured ones. This layer's mean shift is negative from the blank and positive from the stack with no layer, so the calculation doesn't show which way it moves a threshold.", "threshold_shift_of_all_cells_V": {"mean": -0.036, "standard_error": 0.068, "cells": 126, "mean_from_the_stack_with_no_layer": 0.229}, "r2SCAN": {"vacuum_step_hafnia_less_silica_eV": -0.888, "slab_gap_eV": 3.242, "highest_filled_state_shares": {"O": 0.95, "Si": 0.0, "Hf": 0.05, "Nb": 0.0, "In": 0.0}, "lowest_empty_state_shares": {"O": 0.45, "Si": 0.03, "Hf": 0.03, "Nb": 0.22, "In": 0.27}, "threshold_shift_V": -0.801, "largest_force_left_eV_per_angstrom": 2.257, "dopants": {"In": {"effective_coordination_number": 4.31, "oxygen_bond_angstrom": 2.102, "share_of_its_oxygens_on_Si": 0.33, "share_of_its_oxygens_on_Hf": 0.72}, "Nb": {"effective_coordination_number": 4.96, "oxygen_bond_angstrom": 1.938, "share_of_its_oxygens_on_Si": 0.35, "share_of_its_oxygens_on_Hf": 0.65}}, "Si_O_Si_bridges": 42, "oxygens_on_one_Si": 12, "O_O_bonds": 0}, "structure_from_the_learned_potentials": {"cell_angstrom": [10.5, 10.5, 29.0], "elements": "O O O O O O O O O Si O O Si Si O Si Si Si O O O O O O O Si O O O O O Si O O O O O O O O O O Si Si Si O Si O O O Si O O O Si Si O O Si Si Si O Si O Si Si O O Si O Si Si O Hf O O O O O O O Hf Hf O O O Hf Hf O Hf O O O Hf Hf O Hf O O O Hf O O O O O O Hf O O O O Hf O O Hf O Hf Hf O O O O Hf O Hf O O O O O Hf O Hf Hf O Hf Hf O Hf O Hf O O Nb In O Nb O O O O O O In O In In O O O O O Nb Nb O O O", "tags": "100100010010101110101101110110001101111000110010000000101110111110110000222121121221112121122211111112121211212221111122122112111222221221222122111111111111111111111111", "positions_angstrom": [[2.264, 2.715, 9.774], [7.977, 2.748, 6.712], [0.426, 9.484, 7.294], [3.414, 6.951, 11.974], [2.584, 2.646, 5.585], [4.185, 0.449, 6.046], [9.515, 9.741, 5.108], [1.828, 5.374, 9.858], [2.039, 4.202, 7.611], [7.746, 1.691, 7.908], [8.59, 9.046, 12.087], [6.371, 1.012, 7.451], [2.796, 1.296, 9.234], [0.568, 9.525, 5.668], [8.097, 3.668, 11.564], [5.264, 4.988, 9.592], [2.598, 7.862, 13.067], [9.56, 9.828, 8.082], [6.902, 10.018, 9.97], [1.297, 8.131, 5.171], [8.606, 5.846, 10.083], [4.439, 0.998, 9.247], [8.597, 4.931, 5.471], [9.683, 5.652, 12.446], [7.524, 2.334, 9.354], [1.55, 3.926, 10.59], [0.085, 3.268, 6.083], [10.421, 3.84, 10.608], [5.591, 6.143, 10.742], [8.351, 9.051, 7.327], [9.152, 0.88, 7.912], [5.559, 10.349, 6.704], [4.753, 3.264, 13.231], [0.309, 0.543, 13.841], [2.138, 6.81, 7.346], [2.205, 0.155, 10.259], [9.485, 9.467, 9.654], [6.275, 1.837, 11.634], [1.006, 7.588, 13.19], [9.245, 4.48, 8.055], [2.243, 1.184, 7.737], [7.773, 6.522, 7.422], [9.219, 4.781, 11.162], [3.336, 10.3, 11.393], [9.147, 3.828, 6.546], [1.614, 5.299, 5.288], [4.846, 2.575, 11.766], [8.038, 7.598, 5.085], [1.598, 0.23, 5.335], [6.657, 4.666, 8.682], [1.607, 3.85, 6.093], [4.051, 5.562, 8.604], [10.165, 6.702, 6.451], [6.602, 9.758, 5.564], [7.682, 2.225, 10.949], [1.216, 6.734, 6.011], [2.024, 3.725, 12.126], [5.358, 5.779, 13.475], [5.342, 10.068, 9.422], [2.69, 1.112, 6.168], [5.02, 6.722, 12.147], [2.734, 9.447, 12.612], [8.379, 9.944, 10.776], [4.498, 9.414, 10.658], [8.76, 8.441, 16.181], [8.066, 5.465, 8.602], [4.794, 3.682, 10.523], [8.703, 1.001, 11.228], [8.619, 6.443, 6.049], [5.19, 9.317, 7.936], [2.451, 5.576, 8.359], [8.099, 9.102, 5.715], [5.463, 3.974, 22.098], [3.993, 7.474, 23.485], [2.698, 2.227, 23.86], [1.53, 5.592, 20.264], [5.14, 9.224, 23.91], [9.362, 6.245, 19.785], [6.688, 5.772, 20.189], [7.993, 3.975, 21.908], [7.373, 5.144, 17.894], [6.58, 5.724, 22.388], [1.329, 2.227, 22.385], [1.505, 2.2, 20.244], [10.076, 5.007, 17.064], [3.404, 7.546, 14.452], [1.33, 9.226, 22.383], [8.289, 3.88, 16.601], [10.391, 2.224, 23.912], [2.742, 0.432, 19.614], [3.427, 4.089, 15.644], [2.698, 9.228, 23.858], [2.697, 5.73, 23.859], [3.993, 0.474, 23.488], [7.738, 4.04, 19.71], [3.984, 2.104, 19.901], [3.103, 3.924, 19.775], [1.571, 9.224, 20.248], [9.491, 0.626, 19.311], [10.108, 2.49, 16.767], [4.959, 9.319, 17.835], [2.743, 7.476, 21.9], [3.715, 7.46, 17.726], [5.138, 5.723, 23.91], [1.584, 9.338, 15.865], [7.948, 5.727, 23.864], [6.772, 2.304, 20.318], [1.364, 3.834, 16.118], [0.213, 3.976, 22.098], [7.143, 9.201, 20.306], [0.214, 7.476, 22.097], [10.392, 9.226, 23.91], [9.244, 7.475, 23.49], [9.734, 7.591, 15.098], [9.685, 3.789, 19.46], [5.281, 5.921, 18.144], [1.229, 7.093, 18.205], [0.637, 0.459, 16.021], [3.992, 3.973, 23.488], [7.993, 0.475, 21.906], [1.375, 0.734, 17.996], [7.949, 2.227, 23.865], [7.995, 7.474, 21.906], [0.105, 2.102, 18.768], [3.997, 9.191, 19.648], [6.58, 2.226, 22.39], [6.424, 3.469, 15.673], [7.315, 8.1, 15.433], [8.757, 8.06, 17.746], [2.743, 0.476, 21.902], [5.465, 0.476, 22.098], [9.246, 0.474, 23.489], [0.214, 0.475, 22.094], [1.328, 5.727, 22.384], [2.694, 7.572, 19.709], [5.14, 2.224, 23.915], [6.581, 9.225, 22.388], [7.657, 0.544, 19.745], [5.467, 7.474, 22.097], [9.243, 3.975, 23.492], [7.949, 9.228, 23.863], [7.796, 7.488, 19.516], [2.74, 3.976, 21.904], [10.39, 5.726, 23.913], [10.104, 5.741, 14.296], [1.275, 2.272, 13.315], [5.329, 6.075, 15.984], [0.232, 5.58, 18.774], [3.923, 0.546, 17.845], [4.934, 9.073, 15.816], [1.846, 2.018, 15.332], [1.689, 3.95, 18.205], [8.493, 5.181, 14.954], [3.964, 5.851, 19.73], [5.394, 2.035, 18.22], [9.295, 9.949, 15.856], [2.206, 7.481, 16.229], [10.092, 9.14, 13.469], [3.774, 1.311, 11.919], [5.663, 8.054, 12.899], [7.594, 2.635, 18.086], [6.196, 7.708, 18.335], [0.198, 3.873, 14.37], [5.019, 4.32, 14.796], [5.58, 7.68, 14.816], [6.478, 0.165, 18.162], [1.334, 5.798, 15.381], [4.694, 3.966, 18.271]]}, "structure_after_r2SCAN": {"cell_angstrom": [10.5, 10.5, 29.0], "elements": "O O O O O O O O O Si O O Si Si O Si Si Si O O O O O O O Si O O O O O Si O O O O O O O O O O Si Si Si O Si O O O Si O O O Si Si O O Si Si Si O Si O Si Si O O Si O Si Si O Hf O O O O O O O Hf Hf O O O Hf Hf O Hf O O O Hf Hf O Hf O O O Hf O O O O O O Hf O O O O Hf O O Hf O Hf Hf O O O O Hf O Hf O O O O O Hf O Hf Hf O Hf Hf O Hf O Hf O O Nb In O Nb O O O O O O In O In In O O O O O Nb Nb O O O", "tags": "100100010010101110101101110110001101111000110010000000101110111110110000222121121221112121122211111112121211212221111122122112111222221221222122111111111111111111111111", "positions_angstrom": [[2.209, 2.744, 9.759], [7.977, 2.748, 6.712], [0.426, 9.484, 7.294], [3.318, 7.036, 11.772], [2.584, 2.646, 5.585], [4.185, 0.449, 6.046], [9.515, 9.741, 5.108], [1.801, 5.409, 9.836], [2.039, 4.202, 7.611], [7.746, 1.691, 7.908], [8.401, 9.04, 12.016], [6.371, 1.012, 7.451], [2.785, 1.336, 9.23], [0.568, 9.525, 5.668], [8.068, 3.683, 11.531], [5.269, 4.999, 9.566], [2.491, 7.941, 12.87], [9.56, 9.828, 8.082], [6.896, 10.09, 9.877], [1.297, 8.131, 5.171], [8.599, 5.881, 10.06], [4.43, 1.047, 9.202], [8.597, 4.931, 5.471], [9.497, 5.756, 12.436], [7.525, 2.364, 9.332], [1.537, 3.977, 10.581], [0.085, 3.268, 6.083], [10.408, 3.904, 10.663], [5.581, 6.182, 10.673], [8.351, 9.051, 7.327], [9.152, 0.88, 7.912], [5.559, 10.349, 6.704], [4.801, 3.285, 13.17], [0.139, 0.586, 13.561], [2.138, 6.81, 7.346], [2.205, 0.184, 10.24], [9.475, 9.465, 9.648], [6.274, 1.828, 11.591], [0.907, 7.784, 12.893], [9.245, 4.48, 8.055], [2.243, 1.184, 7.737], [7.773, 6.522, 7.422], [9.167, 4.824, 11.161], [3.354, 10.356, 11.365], [9.147, 3.828, 6.546], [1.614, 5.299, 5.288], [4.865, 2.599, 11.717], [8.038, 7.598, 5.085], [1.598, 0.23, 5.335], [6.657, 4.666, 8.682], [1.607, 3.85, 6.093], [4.051, 5.562, 8.604], [10.165, 6.702, 6.451], [6.602, 9.758, 5.564], [7.683, 2.231, 10.924], [1.216, 6.734, 6.011], [2.055, 3.782, 12.097], [5.179, 5.822, 13.351], [5.33, 10.122, 9.387], [2.69, 1.112, 6.168], [4.906, 6.764, 12.024], [2.803, 9.528, 12.601], [8.328, 9.961, 10.722], [4.506, 9.474, 10.622], [8.524, 8.473, 15.934], [8.066, 5.465, 8.602], [4.798, 3.7, 10.484], [8.705, 1.007, 11.179], [8.619, 6.443, 6.049], [5.19, 9.317, 7.936], [2.451, 5.576, 8.359], [8.099, 9.102, 5.715], [4.919, 4.212, 21.717], [3.449, 7.712, 23.104], [2.153, 2.466, 23.479], [0.989, 5.872, 19.903], [4.596, 9.462, 23.53], [8.778, 6.252, 19.361], [6.232, 5.987, 19.787], [7.448, 4.214, 21.527], [6.912, 4.953, 17.599], [6.035, 5.962, 22.007], [0.785, 2.465, 22.004], [0.936, 2.367, 19.836], [9.584, 5.068, 16.609], [3.2, 7.49, 14.269], [0.786, 9.464, 22.002], [7.933, 3.746, 16.343], [9.847, 2.462, 23.531], [2.22, 0.615, 19.268], [3.168, 4.145, 15.287], [2.154, 9.467, 23.476], [2.152, 5.968, 23.478], [3.449, 0.712, 23.107], [7.519, 4.267, 19.429], [3.456, 2.281, 19.536], [2.585, 4.084, 19.442], [1.063, 9.389, 19.872], [9.049, 0.484, 19.162], [9.854, 2.51, 16.366], [4.55, 9.472, 17.553], [2.199, 7.714, 21.519], [3.346, 7.56, 17.463], [4.594, 5.962, 23.529], [1.363, 9.371, 15.624], [7.403, 5.965, 23.483], [6.281, 2.611, 19.893], [1.105, 3.814, 15.834], [-0.331, 4.215, 21.717], [6.532, 9.466, 19.903], [-0.33, 7.714, 21.716], [9.847, 9.464, 23.53], [8.7, 7.714, 23.109], [9.498, 7.478, 14.992], [9.499, 3.972, 19.21], [4.898, 6.044, 18.021], [0.762, 7.23, 17.811], [0.44, 0.509, 15.718], [3.448, 4.211, 23.107], [7.449, 0.714, 21.525], [0.853, 0.841, 17.713], [7.405, 2.466, 23.484], [7.45, 7.713, 21.525], [-0.606, 2.089, 18.42], [3.507, 9.36, 19.312], [6.036, 2.464, 22.009], [5.957, 3.196, 15.814], [7.094, 8.109, 15.22], [8.461, 8.25, 17.524], [2.199, 0.714, 21.521], [4.921, 0.714, 21.717], [8.702, 0.712, 23.108], [-0.33, 0.714, 21.713], [0.784, 5.965, 22.003], [2.199, 7.754, 19.353], [4.596, 2.463, 23.534], [6.037, 9.463, 22.007], [7.188, 0.808, 19.383], [4.923, 7.713, 21.716], [8.699, 4.213, 23.111], [7.404, 9.466, 23.482], [7.38, 7.764, 19.225], [2.196, 4.214, 21.523], [9.846, 5.964, 23.532], [9.649, 5.601, 14.3], [1.093, 2.288, 13.072], [5.092, 6.078, 15.818], [-0.218, 5.706, 18.382], [3.408, 0.652, 17.481], [4.682, 9.161, 15.561], [1.707, 2.025, 15.087], [1.295, 4.256, 17.831], [7.947, 4.917, 14.646], [3.478, 6.001, 19.498], [4.809, 2.226, 17.715], [9.11, 9.923, 15.446], [1.867, 7.464, 15.915], [9.936, 9.138, 13.338], [3.77, 1.377, 11.845], [5.517, 8.1, 12.778], [7.948, 2.504, 18.052], [5.856, 7.855, 17.968], [-0.113, 3.806, 14.116], [4.843, 4.36, 14.718], [5.342, 7.706, 14.662], [5.985, 0.504, 17.762], [1.025, 5.74, 15.123], [4.157, 4.138, 17.941]]}, "run_times": ["melt and quench of 2 cells with the learned potential PET-MAD, 64 runs (168 atoms): 4,223 to 6,777 s each on 4 vCPUs (AMD EPYC).", "r²SCAN relaxation, 127 runs (168 atoms): 143 to 1,041 s each on 16 vCPUs (AMD EPYC, Intel Xeon).", "HSE06 single point, 4 runs (168 atoms): 606 to 761 s each on 16 vCPUs (AMD EPYC, Intel Xeon)."]}